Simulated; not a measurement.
{"formula": "LiGaSe2", "space_group": "Pna2_1", "property": "the gap's shift by zero-point motion and by warming, and its slope", "method": {"name": "the gap with temperature, starting from the crystal as relaxed in r²SCAN", "program": "VASP 6.6.1; our DFT code; the learned potential PET-OMAD; the learned potential PET-MAD", "settings": {"functional": "r2SCAN"}, "run_in": "r²SCAN", "by_quantity": ["band gap: r²SCAN's gap plus its shift to 300 K, by r²SCAN's harmonic phonons, and in part a learned potential's expansion of a structure that it relaxed and DFT didn't", "slope of the gap with temperature, zero-point shift of the gap: r²SCAN's harmonic phonons, and in part a learned potential's expansion of a structure that it relaxed and DFT didn't"], "in_general": "Second-order perturbation theory (Allen, Heine and Cardona, non-adiabatic) shifts the ground state's band edges by PBEsol's or r²SCAN's harmonic phonons, corrected for long polar waves. Thermal expansion comes from a learned potential, which relaxes the crystal itself, and its effect from the ground state's method. Anharmonicity, spin–orbit coupling and excitons are omitted. PBE's zero-point shifts mostly lie within 25% of measured ones (Miglio and others, 2020), and slopes are usually too gentle. A run that names no functional takes r²SCAN where the tool allows that for the crystal, and otherwise PBEsol. In our tests on 15 crystals, r²SCAN's zero-point shifts were 40% over measured ones at the median. PBEsol's shifts are ABINIT's or Quantum ESPRESSO 7.5's, with our own pseudopotentials. r²SCAN's are VASP's, from displaced supercells. Our scripts join the sums and work out α, the expansion, supercells' force constants and, outside ABINIT, the longest waves."}, "caution": "Some of these results are doubtful; see the notes after them.", "structure": {"cell": {"a": 6.878, "b": 8.278, "c": 6.591}, "sites": [["Li", "4a", 0.0875, 0.1218, 0], ["Ga", "4a", 0.0729, 0.626, 0.0032], ["Se", "4a", 0.0662, 0.6184, 0.3704], ["Se", "4a", 0.0937, 0.1346, 0.3871]], "relaxed_in": "r²SCAN", "starting_structure": "a measured one from the Crystallography Open Database"}, "values": {"zero-point_shift_of_the_gap_with_r²SCAN's_phonons_in_meV": -157, "shift_of_the_gap_at_300_K_from_the_static_crystal's_with_r²SCAN's_phonons_in_meV": -353, "change_of_the_gap_with_temperature_near_300_K_with_r²SCAN's_phonons_in_meV/K": -0.926, "change_of_the_gap_with_temperature_near_300_K_at_a_fixed_lattice_with_r²SCAN's_phonons_in_meV/K": -0.767, "zero-point_shift_of_the_gap_at_a_fixed_lattice_with_r²SCAN's_phonons_in_meV": -122, "shift_of_the_gap_at_300_K_at_a_fixed_lattice_with_r²SCAN's_phonons_in_meV": -290, "band_gap_at_300_K_with_r²SCAN's_phonons_in_eV": 2.37, "Fröhlich_coupling_α_of_the_more_strongly_coupled_carrier_with_r²SCAN's_phonons": 1.2}, "notes_on_the_results": {"notes": ["The gap with temperature, by the non-adiabatic theory of Allen, Heine and Cardona in VASP, with r²SCAN's electrons and harmonic phonons in the ground state's own cell. Between the ground state's band edges this calculation has a gap of 2.71 eV.", "At a fixed lattice, zero-point motion moves the valence edge (at Γ) by +62 meV and the conduction edge (at Γ) by −61, and so the gap by −122. At 300 K these are +127, −164 and −290 meV.", "For comparison, the long-range field of polar phonons alone would bind a hole by 43 meV (α = 1.2, with ⟨√m⟩² = 0.89 electron masses), and an electron by 25 meV (α = 0.68, with ⟨√m⟩² = 0.3 electron masses). That is Fröhlich's αħω, with ε∞ = 5.3, ε₀ = 7.9 and a mean polar phonon of 36 meV. The Born charges and ε∞ are by perturbation theory in our DFT code, with r²SCAN.", "The phonons' mean energy is 24 meV. The atoms' root mean square displacements along one axis at 0 and 300 K are, in pm: Li 9.3 and 15.1; Ga 4.5 and 10.7; Se 4.6 and 11.2.", "The thermal expansion is by the quasi-harmonic approximation to first order, in the learned potential PET-OMAD, on a structure that the potential relaxed and DFT didn't. Put on the ground state's own cell, it changes the volume by +1.03% at 0 K and +1.96% at 300 K, by which temperature it has changed a by +0.29%, b by +1.26% and c by +0.40%. In r²SCAN that moves the gap by −34 and −63 meV, with a slope of −0.159 meV/K near 300 K. A second learned potential, PET-MAD, gives its own expansion, likewise of a structure that it relaxed, by which the gap in r²SCAN moves by −27 and −43 meV, with a slope of −0.103 meV/K. Such potentials' expansions are typically 10 to 20% off measurement, and they often err on which axis expands more.", "In all, the gap lies −157 meV from the static crystal's at 0 K, and −353 meV at 300 K. Near 300 K it changes by −0.926 meV/K: −0.767 by vibrations and −0.159 by expansion. With r²SCAN's static gap of 2.73 eV, that leaves 2.37 eV at 300 K.", "The phonons were calculated in one supercell, of 64 atoms and with one wave vector for its electrons, and interpolated to a mesh of 12×10×12, with a correction for longer polar waves. Halving that mesh moves the shifts at 0 and 300 K by 14 and 2 meV, and the slope by 0.06 meV/K. The sum's broadening, of 20 meV, makes the polar phonons' part of the slope a tenth or two too steep. The interpolation has the atoms' dipoles but not their quadrupoles, which overstates the piezoelectric coupling to sound, and can steepen the gap's fall by a few hundredths of a meV/K."], "on_the_method": {"caveats": ["A second learned potential, PET-MAD, gives its own expansion, likewise of a structure that it relaxed, by which the gap in r²SCAN moves by −27 and −43 meV, with a slope of −0.103 meV/K. Such potentials' expansions are typically 10 to 20% off measurement, and they often err on which axis expands more."]}}, "run_times": {"this_calculation": ["Our DFT code, r²SCAN single point, 8 runs (16 atoms): from 25 s (48 k-points) to 56 s (96 k-points) on 4 vCPUs (AMD EPYC), summing to 6.5 min.", "Our DFT code, r²SCAN DFPT permittivity and Born charges with their ground state (16 atoms, 48 k-points, further k-points of its own for the field's response): 26 s on 16 vCPUs (AMD EPYC).", "The learned potential PET-OMAD, relaxation, and quasi-harmonic phonons in supercells (16-atom unit cell): 2.4 min on 4 vCPUs (AMD EPYC).", "Our DFT code, r²SCAN single point with band energies, 7 runs (16 atoms, 36 k-points, bands at 46 k-points): 9 to 15 s each on 16 vCPUs (AMD EPYC), summing to 88 s.", "Our DFT code, r²SCAN single point with band energies (16 atoms, 36 k-points, bands at 10 k-points): 17 s on 4 vCPUs (AMD EPYC).", "The learned potential PET-MAD, relaxation, and quasi-harmonic phonons in supercells (16-atom unit cell): 3.0 min on 4 vCPUs (AMD EPYC)."]}}